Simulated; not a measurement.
{"formula": "Au2RhIn", "space_group": "P4/mmm", "property": "Mössbauer parameters", "of": {"nucleus": "197Au"}, "method": {"name": "r²SCAN", "program": "dft", "known_error": "Those of linear gold(I) were 11 to 38% too small, and those of square-planar gold(III) up to 1.9 mm/s off, most of all where the measured one is near zero."}, "notes": ["Spin–orbit coupling is left out, which can move the gradients at and beside Au and In. In our tests it moved some heavy elements' by next to nothing, and Bi's in Bi₂Se₃ by over half.", "Where the asymmetry is near 1, the signs and Vzz's axis say little."], "caution": "The crystal's structure or ground state is in some doubt; see the notes after the results.", "structure": {"cell": {"a": 3.985, "c": 4.285}, "sites": [["Au", "2e", 0, 0.5, 0.5], ["Rh", "1a", 0, 0, 0], ["In", "1c", 0.5, 0.5, 0]], "relaxed_in": "r²SCAN", "starting_structure": "a calculated one from the Alexandria database"}, "values": {"sites": {"Au": {"isomer_shift_mm_per_s": null, "quadrupole_splitting_mm_per_s": 1.78, "Vzz_1e21_V_per_m2": 14.8, "asymmetry": 0.92, "Vzz_axis": "at right angles to c"}}}, "ground_state": {"method": "r²SCAN", "program": "dft", "energy_above_hull_meV_per_atom": 17, "magnetic_order": "none"}, "notes_on_the_results": {"notes": ["The parameters are for atoms at rest. Velocities are for the γ ray of 77.3 keV. The splitting has the sign of eQVzz, for the ground level's tabulated quadrupole moment Q of +547 mb (Stone, IAEA, INDC(NDS)-0833, 2021).", "At Au the isomer shift comes out as +0.78 mm/s.", "By Löwdin's projections in the DFT code, Au's d orbitals hold 9.68 electrons, and dxy + dx²−y² − (dxz + dyz)/2 − dz² is +0.01, with z along the axis of Vzz. These counts move charge from anions to cations, so they compare only between sites with like neighbours, and to about 0.03 electron. A positive imbalance makes Vzz more positive, but uneven p orbitals, which aren't counted, often outweigh it.", "The isomer shift is against a source in Pt, from the density at the nucleus by a straight line that is fitted to the measured shifts of 12 sites. It misses those by nearly a fifth of their range, so the shift isn't given as a value.", "The remaining notes are on the crystal's structure and ground state.", "The crystal's relaxation moved far from the starting structure.", "The crystal's relaxation began in space group P2/m with 4 atoms in the primitive cell, and ended within 0.03 Å of the higher symmetry of space group P4/mmm."]}, "run_times": {"this_property": ["r²SCAN single point with electric field gradients (4 atoms, 14,400 k-points): 2.5 min on 4 vCPUs (Intel Xeon).", "r²SCAN single point with electric field gradients on a coarser k-mesh as a check (4 atoms, 5,780 k-points): 48 s on 4 vCPUs (Intel Xeon).", "r²SCAN single point (4 atoms, 3,120 k-points): 65 s on 4 vCPUs (Intel Xeon).", "Together these used 18 vCPU-minutes."]}}